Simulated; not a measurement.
{"formula": "Ti2CoIr2CuAl2", "space_group": "P-4m2", "property": "magnetic ground state among collinear orders", "method": {"name": "r²SCAN", "program": "dft", "known_error": "On metals of V to Ni other than oxides and halides in our tests, it told rightly whether a magnet has a net moment or is an antiferromagnet in 82 of 96, made strong magnets' net moments 14% too large on average, and gave moments to 13 of 22 that have no magnetic order. Its competing phases and elements may have used any of our builds. Put on one zero, their energies agreed within 0.13 meV per atom in nine of ten, but about one magnetic run in fifty ended in another state."}, "notes": ["The moments are spins alone, and a site's is that within a sphere whose radius is about 0.4 of its atom's shortest bond.", "A label such as Ir2 counts that element's sites, in the structure's order.", "The values with spin–orbit coupling rest on a further run, with no atom moved and the spins started along c. All the others leave it out.", "r²SCAN puts the magnetic metals Cr, Fe and Co too low in energy beside many of their compounds, so one that has been made can seem unstable, most of all where that element is among its competing phases.", "Plain r²SCAN's moments in the antiferromagnetic metals that we tested were about right where the measured ones are large, but 1 to 2 μB too high where those are about 2 μB or less. Plain r²SCAN also gives moments, small or large, to many metals that have no magnetic order."], "caution": "Some of these results are doubtful; see the notes after them.", "values": {"magnetic_order": "antiferromagnetic", "kind_of_order_is_decided_in_this_method": true, "net_moment_μB_per_formula_unit": 0.0, "site_moments_μB": {"Co": [1.51, -1.51], "Ir2": [0.07, -0.07]}, "with_spin_orbit": {"sizes_of_spin_moments_μB": {"Co": 1.52}}, "without_it_on_the_same_k_points": {"sizes_of_spin_moments_μB": {"Co": 1.52}}, "list_of_orders": [{"order": "the ground state's order (spins opposed in all of the Co–Co pairs at 4.26 Å and none at 6.04 Å)", "energy_meV_per_magnetic_atom": -10.2}, {"order": "parallel spins", "energy_meV_per_magnetic_atom": 0}, {"order": "spins opposed in all of the Co–Co pairs at 4.26 Å and all at 6.04 Å", "energy_meV_per_magnetic_atom": 51}, {"order": "spins opposed in none of the Co–Co pairs at 4.26 Å and all at 6.04 Å", "energy_meV_per_magnetic_atom": 55}]}, "structure": {"cell": {"a": 4.262, "c": 6.035}, "sites": [["Ti", "2g", 0, 0.5, 0.2461], ["Co", "1a", 0, 0, 0], ["Ir", "1b", 0.5, 0.5, 0], ["Ir", "1d", 0, 0, 0.5], ["Cu", "1c", 0.5, 0.5, 0.5], ["Al", "2g", 0, 0.5, 0.7511]], "relaxed_in": "r²SCAN", "starting_structure": "a calculated one from the Open Quantum Materials Database"}, "ground_state": {"method": "r²SCAN", "program": "dft", "energy_above_hull_meV_per_atom": 4}, "notes_on_the_results": {"notes": ["By their coarse meshes of k-points, the list's energies can be several meV off.", "Spins are opposed in all of the Co–Co pairs at 4.26 Å and in none at 6.03 Å. The spins form alternating (110) layers, 3.0 Å apart.", "This is the lowest state found from seven collinear starts. The list's distances and energies, per Co, are from rougher runs with fewer k-points, on the structure relaxed from parallel spins. With the two compared states relaxed and with the full k-points, this state lies 12.2 meV per Co below parallel spins. The list leaves out further states, from +104 up."]}}